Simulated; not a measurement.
{"formula": "Na2PtS3", "space_group": "C2/m", "property": "relaxed structure and formation energy", "method": {"name": "r²SCAN", "program": "dft", "known_error": "On compounds other than oxides and halides in our tests, it missed measured formation enthalpies by 0.06 eV per atom and volumes by 1.6% on average. Its competing phases and elements may have used any of our builds. Put on one zero, their energies agreed within 0.13 meV per atom in nine of ten, but about one magnetic run in fifty ended in another state."}, "notes": ["A learned potential took the relaxation's first steps, and DFT finished it. No distortion of lower symmetry was looked for, except any that an order of spins or orbitals brings, so the crystal may be unstable against one.", "The values with spin–orbit coupling rest on a further run, with no atom moved. All the others leave it out.", "The hull is built from a list of measured and predicted phases of these elements, in the same method. Most of those were relaxed by a learned potential and then loosely by DFT, which in a few left the potential's cell as it was.", "In our tests the cohesive energies of 22 transition metals missed by 0.4 eV per atom on average, and a compound carries its elements' errors in proportion.", "A label such as Na1 counts that element's sites, in the structure's order.", "The formation energy is relative to bcc Na, fcc Pt and orthorhombic S₈.", "Our list of phases has no other structure of this formula, so none was compared.", "The gap in r²SCAN is typically 20 to 30% too narrow, by our tests."], "structure": {"cell": {"a": 6.408, "b": 11.11, "c": 6.815, "beta": 108.61}, "sites": [["Na", "2a", 0, 0, 0], ["Na", "2d", 0, 0.5, 0.5], ["Na", "4g", 0, 0.3441, 0], ["Pt", "4h", 0, 0.1671, 0.5], ["S", "4i", 0.1998, 0, 0.7039], ["S", "8j", 0.2456, 0.1858, 0.2955]], "relaxed_in": "r²SCAN", "before_relaxation": {"source": "a calculated one from the Open Quantum Materials Database", "space_group": "C2/m", "cell": {"a": 6.455, "b": 11.19, "c": 6.844, "beta": 108.79}, "sites": [["Na", "2a", 0, 0, 0], ["Na", "2d", 0, 0.5, 0.5], ["Na", "4g", 0, 0.3447, 0], ["Pt", "4h", 0, 0.1673, 0.5], ["S", "4i", 0.199, 0, 0.7034], ["S", "8j", 0.2444, 0.1866, 0.2959]]}}, "values": {"formation_energy_eV_per_atom": -0.884, "energy_above_hull_meV_per_atom": 0, "cohesive_energy_eV_per_atom": 3.67, "band_gap_eV": 1.3, "gap_is_direct": false, "least_direct_gap_eV": 1.51, "density_g_per_cm3": 4.87, "volume_Å3_per_atom": 19.16, "magnetic_order": "none", "formation_energy_with_spin_orbit_eV_per_atom": -0.888, "band_gap_with_spin_orbit_eV": 1.33, "least_direct_gap_with_spin_orbit_eV": 1.53, "dimensions_of_bonding": 3, "is_polar": false, "nearest_neighbours_Å": {"Pt–S": 2.41, "Na–S": 2.71}, "neighbours": {"Na1": "6 S (2 at 2.71 and 4 at 2.96 Å) [NaS₆ octahedron, angles 77 to 103°]", "Na2": "6 S (2 at 2.71 and 4 at 2.72 Å) [NaS₆ octahedron, angles 81 to 99°]", "Na3": "6 S (2 at 2.76, 2 at 2.88 and 2 at 2.99 Å) [NaS₆ octahedron, angles 75 to 106°]", "Pt": "6 S (2 at 2.41, 2 at 2.42 and 2 at 2.43 Å) [PtS₆ octahedron, angles 80 to 95°]", "S1": "2 Pt at 2.43 Å (100° apart) and 4 Na (2 at 2.71 and 2 at 2.88 Å)", "S2": "2 Pt at 2.41 and 2.42 Å (100° apart) and 4 Na at 2.72 to 2.99 Å"}, "shortest_distances_of_other_pairs_Å": {"Na–Na": 3.46, "Pt–Pt": 3.7, "Na–Pt": 3.7}, "lowest_mixture_of_other_formulas": [{"formula": "Na2PtS2", "space_group": "Cmc2_1", "share_of_atoms": 0.625, "formation_energy_eV_per_atom": -1.032, "structure_is_from": "the Materials Project"}, {"formula": "NaS2", "space_group": "I-42d", "share_of_atoms": 0.25, "formation_energy_eV_per_atom": -0.709, "structure_is_from": "the Materials Project"}, {"formula": "PtS2", "space_group": "P-3m1", "share_of_atoms": 0.125, "formation_energy_eV_per_atom": -0.45, "structure_is_from": "the Materials Project"}], "energy_above_that_mixture_meV_per_atom": -6}, "notes_on_the_results": {"notes": ["Through their 6 S, Na1 and Na3 each share edges with 8 Na and 4 Pt, and corners with 2 Na (Na–S–Na 164 to 165°) and 4 Pt. Through its 6 S, Na2 shares edges with 6 Na and 6 Pt, and corners with 6 Na (Na–S–Na 164 to 165°). Through its 6 S, Pt shares edges with 9 Na and 3 Pt, and corners with 6 Na.", "The relaxed crystal is itself among the listed phases, one from OQMD.", "No moments survive from a start with parallel spins.", "The band gap is indirect, from the zone-boundary point k = (0, 1, 0) to a point near k = (0.14, 1, 0.38). The least direct gap lies at the zone-boundary point k = (0.5, 0.5, 0). Here k is in the reciprocal axes of the conventional cell."]}, "run_times": {"relaxation_and_ground_state": ["The learned potential PET-MAD, first guess at the structure, which DFT may not use (12 atoms): 11 s on 4 vCPUs (AMD EPYC).", "r²SCAN single point, 3 runs (12 atoms): from 7 s (3×3×3 k-mesh) to 19 s (36 k-points, spin-polarised) on 4 vCPUs (Intel Xeon), summing to 44 s.", "r²SCAN relaxation (12 atoms, 36 k-points, 5 steps): 14 s on 4 vCPUs (Intel Xeon).", "r²SCAN single point with band energies (12 atoms, 36 k-points, bands at 98 k-points): 7 s on 16 vCPUs (AMD EPYC).", "r²SCAN single point with band energies (12 atoms, 36 k-points, bands at 23 k-points): 11 s on 4 vCPUs (Intel Xeon).", "r²SCAN+SOC single point with band energies (12 atoms, 3×3×3 k-mesh, bands at 12 k-points): 6 s on 16 vCPUs (AMD EPYC).", "Together these used 8.8 vCPU-minutes."]}}